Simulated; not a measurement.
{"series": "dissociative adsorption, as the reaction changes (crystal: AlSb; face: (110); cover of the other sites: none; at two bonded surface atoms (bare Al and bare Sb))", "what_changes": "the reaction", "about": "These values are gathered from the members' own records, and the series may have further members that aren't given here. A pair of members is compared in the methods that have both. The methods disagree on it if two put it in opposite orders, each by more than any stated margin, and it's otherwise too close to tell if one is within that margin. Signs are counted likewise. A percentage is null where the mean size is within the margin. Agreement between methods doesn't show that they're right.", "quantities": [{"quantity": "the barrier from the lowest earlier minimum on the surface to the saddle, in eV", "methods_and_checks": ["Plane-wave PAW DFT on slabs in the DFT code, with no zero-point terms. A learned potential proposed the structures, r²SCAN+rVV10 converged them, and any other method is a single point on those. This sort of step missed our check against measurements. Against 3 measured activation energies of hydrides' and HCl's sticking on Si(001) and Ge(001), with zero-point terms added and the lowest of our mechanisms for each, r²SCAN+rVV10 was off by 0.33 eV on average (98% of their mean size), and too low in each. On the same structures the error was 0.26 eV (77%) in HSE06-D3(BJ), 0.21 eV (62%) in rev-vdW-DF2, 0.19 eV (57%) in RPBE. An apparent activation energy of sticking is only a rough measure of the saddle's energy from the gas. RPBE has no dispersion term, so can put a state that dispersion binds, as it does a large adsorbed molecule, far too high. The methods' agreement is therefore also counted without it."], "members": [{"member": "Al(CH₃)₃(g) → Al(CH₃)₂* + CH₃*", "note": "In its lowest product a fragment is also bonded to a further atom of the surface, and other members may have missed such a form.", "r²SCAN+rVV10": 0.17, "HSE06-D3(BJ)": 0.14, "rev-vdW-DF2": 0.12, "RPBE": 0.0, "ωB97M-V": 0.09}, {"member": "AsH₂C(CH₃)₃(g) → AsHC(CH₃)₃* + H*", "note": "In its lowest product a fragment is also bonded to a further atom of the surface, and other members may have missed such a form. Its reaction energy is for the product in which AsHC(CH₃)₃ goes to the Sb atom and H to the Al atom, and its other values are for a path on which AsHC(CH₃)₃ goes to the Al atom and H to the Sb atom.", "r²SCAN+rVV10": 1.26, "HSE06-D3(BJ)": 1.34, "rev-vdW-DF2": 1.18, "RPBE": 1.19, "ωB97M-V": 1.58}, {"member": "AsH₃(g) → AsH₂* + H*", "note": "Its own record lists a doubt. Its reaction energy is for the product in which AsH₂ goes to the Sb atom and H to the Al atom, and its other values are for a path on which AsH₂ goes to the Al atom and H to the Sb atom.", "r²SCAN+rVV10": 0.99, "HSE06-D3(BJ)": 1.1, "rev-vdW-DF2": 0.86, "RPBE": 0.88, "ωB97M-V": 1.33}, {"member": "CBr₄(g) → CBr₃* + Br*", "r²SCAN+rVV10": 0.24, "HSE06-D3(BJ)": 0.23, "rev-vdW-DF2": 0.22, "RPBE": 0.3}, {"member": "CCl₄(g) → CCl₃* + Cl*", "note": "No path was found."}, {"member": "Ga(CH₃)₃(g) → Ga(CH₃)₂* + CH₃*", "note": "A path with no barrier was found."}, {"member": "Ga(C₂H₅)₃(g) → Ga(C₂H₅)₂* + C₂H₅*", "note": "In its lowest product a fragment is also bonded to a further atom of the surface, and other members may have missed such a form.", "r²SCAN+rVV10": 0.02, "HSE06-D3(BJ)": 0.01, "rev-vdW-DF2": 0.01, "RPBE": -0.04, "ωB97M-V": -0.01}, {"member": "GaCl₃(g) → GaCl₂* + Cl*", "note": "Its own record lists a doubt. In its lowest product a fragment is also bonded to a further atom of the surface, and other members may have missed such a form. Its saddle is very loose, or another motion's.", "r²SCAN+rVV10": 0.58, "HSE06-D3(BJ)": 0.54, "rev-vdW-DF2": 0.48, "RPBE": 0.31, "ωB97M-V": 0.53}, {"member": "H₂O(g) → OH* + H*", "r²SCAN+rVV10": 1.12, "HSE06-D3(BJ)": 1.24, "rev-vdW-DF2": 1.02, "RPBE": 1.02, "ωB97M-V": 1.33}, {"member": "H₂S(g) → SH* + H*", "r²SCAN+rVV10": 0.86, "HSE06-D3(BJ)": 0.97, "rev-vdW-DF2": 0.8, "RPBE": 0.76, "ωB97M-V": 1.12}, {"member": "In(CH₃)₃(g) → In(CH₃)₂* + CH₃*", "note": "A path with no barrier was found."}, {"member": "PH₂C(CH₃)₃(g) → PHC(CH₃)₃* + H*", "note": "In its lowest product a fragment is also bonded to a further atom of the surface, and other members may have missed such a form. Its reaction energy is for the product in which PHC(CH₃)₃ goes to the Sb atom and H to the Al atom, and its other values are for a path on which PHC(CH₃)₃ goes to the Al atom and H to the Sb atom.", "r²SCAN+rVV10": 1.56, "HSE06-D3(BJ)": 1.63, "rev-vdW-DF2": 1.48, "RPBE": 1.48, "ωB97M-V": 1.8}, {"member": "PH₃(g) → PH₂* + H*", "r²SCAN+rVV10": 1.35, "HSE06-D3(BJ)": 1.46, "rev-vdW-DF2": 1.23, "RPBE": 1.23, "ωB97M-V": 1.66}, {"member": "Sb(CH₃)₃(g) → Sb(CH₃)₂* + CH₃*", "note": "Its own record lists a doubt.", "r²SCAN+rVV10": 1.72, "HSE06-D3(BJ)": 1.84, "rev-vdW-DF2": 1.56, "RPBE": 1.6}, {"member": "SiH₄(g) → SiH₃* + H*", "r²SCAN+rVV10": 1.07, "HSE06-D3(BJ)": 1.09, "rev-vdW-DF2": 1.05, "RPBE": 1.03, "ωB97M-V": 1.28}, {"member": "Si₂H₆(g) → SiH₃* + SiH₃*", "r²SCAN+rVV10": 1.43, "HSE06-D3(BJ)": 1.44, "rev-vdW-DF2": 1.38, "RPBE": 1.21, "ωB97M-V": 1.66}, {"member": "Zn(CH₃)₂(g) → ZnCH₃* + CH₃*", "note": "A path with no barrier was found."}, {"member": "Zn(C₂H₅)₂(g) → ZnC₂H₅* + C₂H₅*", "note": "A path with no barrier was found."}], "agreement": {"margin": 0.03, "all methods but RPBE": {"on_each_member's_sign": {"agree": 12, "disagree": 0, "too_close_to_tell": 1}, "on_each_pair's_order": {"agree": 74, "disagree": 1, "too_close_to_tell": 3}}, "all methods": {"on_each_member's_sign": {"agree": 11, "disagree": 0, "too_close_to_tell": 2}, "on_each_pair's_order": {"agree": 72, "disagree": 1, "too_close_to_tell": 5}}, "HSE06-D3(BJ) against r²SCAN+rVV10": {"on_each_member's_sign": {"agree": 12, "disagree": 0, "too_close_to_tell": 1}, "on_each_pair's_order": {"agree": 76, "disagree": 0, "too_close_to_tell": 2}, "mean_difference": 0.0508, "mean_absolute_difference_as_percent_of_the_mean_size": 6.8, "mean_absolute_difference_in_changes_between_members_as_percent_of_their_mean_size": 11.2}, "rev-vdW-DF2 against r²SCAN+rVV10": {"on_each_member's_sign": {"agree": 12, "disagree": 0, "too_close_to_tell": 1}, "on_each_pair's_order": {"agree": 77, "disagree": 0, "too_close_to_tell": 1}, "mean_difference": -0.0754, "mean_absolute_difference_as_percent_of_the_mean_size": 7.9, "mean_absolute_difference_in_changes_between_members_as_percent_of_their_mean_size": 8.4}, "ωB97M-V against r²SCAN+rVV10": {"on_each_member's_sign": {"agree": 10, "disagree": 0, "too_close_to_tell": 1}, "on_each_pair's_order": {"agree": 52, "disagree": 1, "too_close_to_tell": 2}, "mean_difference": 0.178, "mean_absolute_difference_as_percent_of_the_mean_size": 21.9, "mean_absolute_difference_in_changes_between_members_as_percent_of_their_mean_size": 29.6}, "RPBE against r²SCAN+rVV10": {"on_each_member's_sign": {"agree": 11, "disagree": 0, "too_close_to_tell": 2}, "on_each_pair's_order": {"agree": 74, "disagree": 0, "too_close_to_tell": 4}, "mean_difference": -0.108, "mean_absolute_difference_as_percent_of_the_mean_size": 12.3, "mean_absolute_difference_in_changes_between_members_as_percent_of_their_mean_size": 14.2}}}, {"quantity": "the largest rise on the whole way from the reactants to the products, any desorption included, in eV", "methods_and_checks": ["Plane-wave PAW DFT on slabs in the DFT code, with no zero-point terms. A learned potential proposed the structures, r²SCAN+rVV10 converged them, and any other method is a single point on those. This sort of step missed our check against measurements. Against 3 measured activation energies of hydrides' and HCl's sticking on Si(001) and Ge(001), with zero-point terms added and the lowest of our mechanisms for each, r²SCAN+rVV10 was off by 0.33 eV on average (98% of their mean size), and too low in each. On the same structures the error was 0.26 eV (77%) in HSE06-D3(BJ), 0.21 eV (62%) in rev-vdW-DF2, 0.19 eV (57%) in RPBE. An apparent activation energy of sticking is only a rough measure of the saddle's energy from the gas. RPBE has no dispersion term, so can put a state that dispersion binds, as it does a large adsorbed molecule, far too high. The methods' agreement is therefore also counted without it."], "members": [{"member": "Al(CH₃)₃(g) → Al(CH₃)₂* + CH₃*", "note": "In its lowest product a fragment is also bonded to a further atom of the surface, and other members may have missed such a form.", "r²SCAN+rVV10": 0.17, "HSE06-D3(BJ)": 0.14, "rev-vdW-DF2": 0.12, "RPBE": 0.0, "ωB97M-V": 0.09}, {"member": "AsH₂C(CH₃)₃(g) → AsHC(CH₃)₃* + H*", "note": "In its lowest product a fragment is also bonded to a further atom of the surface, and other members may have missed such a form. Its reaction energy is for the product in which AsHC(CH₃)₃ goes to the Sb atom and H to the Al atom, and its other values are for a path on which AsHC(CH₃)₃ goes to the Al atom and H to the Sb atom.", "r²SCAN+rVV10": 1.26, "HSE06-D3(BJ)": 1.34, "rev-vdW-DF2": 1.18, "RPBE": 1.19, "ωB97M-V": 1.58}, {"member": "AsH₃(g) → AsH₂* + H*", "note": "Its own record lists a doubt. Its reaction energy is for the product in which AsH₂ goes to the Sb atom and H to the Al atom, and its other values are for a path on which AsH₂ goes to the Al atom and H to the Sb atom.", "r²SCAN+rVV10": 0.99, "HSE06-D3(BJ)": 1.1, "rev-vdW-DF2": 0.86, "RPBE": 0.88, "ωB97M-V": 1.33}, {"member": "CBr₄(g) → CBr₃* + Br*", "r²SCAN+rVV10": 0.24, "HSE06-D3(BJ)": 0.23, "rev-vdW-DF2": 0.22, "RPBE": 0.36}, {"member": "CCl₄(g) → CCl₃* + Cl*", "note": "No path was found."}, {"member": "Ga(CH₃)₃(g) → Ga(CH₃)₂* + CH₃*", "note": "No saddle was found. Its own record lists a doubt.", "r²SCAN+rVV10": 0.0}, {"member": "Ga(C₂H₅)₃(g) → Ga(C₂H₅)₂* + C₂H₅*", "note": "In its lowest product a fragment is also bonded to a further atom of the surface, and other members may have missed such a form.", "r²SCAN+rVV10": 0.02, "HSE06-D3(BJ)": 0.01, "rev-vdW-DF2": 0.01, "RPBE": 0.24, "ωB97M-V": 0.0}, {"member": "GaCl₃(g) → GaCl₂* + Cl*", "note": "Its own record lists a doubt. In its lowest product a fragment is also bonded to a further atom of the surface, and other members may have missed such a form. Its saddle is very loose, or another motion's.", "r²SCAN+rVV10": 0.58, "HSE06-D3(BJ)": 0.54, "rev-vdW-DF2": 0.48, "RPBE": 0.31, "ωB97M-V": 0.53}, {"member": "H₂O(g) → OH* + H*", "r²SCAN+rVV10": 1.12, "HSE06-D3(BJ)": 1.24, "rev-vdW-DF2": 1.02, "RPBE": 1.02, "ωB97M-V": 1.33}, {"member": "H₂S(g) → SH* + H*", "r²SCAN+rVV10": 0.86, "HSE06-D3(BJ)": 0.97, "rev-vdW-DF2": 0.8, "RPBE": 0.76, "ωB97M-V": 1.12}, {"member": "In(CH₃)₃(g) → In(CH₃)₂* + CH₃*", "note": "No saddle was found. Its own record lists a doubt. In its lowest product a fragment is also bonded to a further atom of the surface, and other members may have missed such a form.", "r²SCAN+rVV10": 0.0}, {"member": "PH₂C(CH₃)₃(g) → PHC(CH₃)₃* + H*", "note": "In its lowest product a fragment is also bonded to a further atom of the surface, and other members may have missed such a form. Its reaction energy is for the product in which PHC(CH₃)₃ goes to the Sb atom and H to the Al atom, and its other values are for a path on which PHC(CH₃)₃ goes to the Al atom and H to the Sb atom.", "r²SCAN+rVV10": 1.56, "HSE06-D3(BJ)": 1.63, "rev-vdW-DF2": 1.48, "RPBE": 1.48, "ωB97M-V": 1.8}, {"member": "PH₃(g) → PH₂* + H*", "r²SCAN+rVV10": 1.35, "HSE06-D3(BJ)": 1.46, "rev-vdW-DF2": 1.23, "RPBE": 1.23, "ωB97M-V": 1.66}, {"member": "Sb(CH₃)₃(g) → Sb(CH₃)₂* + CH₃*", "note": "Its own record lists a doubt.", "r²SCAN+rVV10": 1.72, "HSE06-D3(BJ)": 1.84, "rev-vdW-DF2": 1.56, "RPBE": 1.6}, {"member": "SiH₄(g) → SiH₃* + H*", "r²SCAN+rVV10": 1.07, "HSE06-D3(BJ)": 1.09, "rev-vdW-DF2": 1.05, "RPBE": 1.07, "ωB97M-V": 1.28}, {"member": "Si₂H₆(g) → SiH₃* + SiH₃*", "r²SCAN+rVV10": 1.43, "HSE06-D3(BJ)": 1.44, "rev-vdW-DF2": 1.38, "RPBE": 1.34, "ωB97M-V": 1.66}, {"member": "Zn(CH₃)₂(g) → ZnCH₃* + CH₃*", "note": "A path with no barrier was found. The rise from the adsorbed complex is unknown."}, {"member": "Zn(C₂H₅)₂(g) → ZnC₂H₅* + C₂H₅*", "note": "A path with no barrier was found. The rise from the adsorbed complex is unknown."}], "agreement": {"margin": 0.03, "all methods but RPBE": {"on_each_member's_sign": {"agree": 12, "disagree": 0, "too_close_to_tell": 1}, "on_each_pair's_order": {"agree": 74, "disagree": 1, "too_close_to_tell": 3}}, "all methods": {"on_each_member's_sign": {"agree": 11, "disagree": 0, "too_close_to_tell": 2}, "on_each_pair's_order": {"agree": 72, "disagree": 4, "too_close_to_tell": 2}}, "HSE06-D3(BJ) against r²SCAN+rVV10": {"on_each_member's_sign": {"agree": 12, "disagree": 0, "too_close_to_tell": 1}, "on_each_pair's_order": {"agree": 76, "disagree": 0, "too_close_to_tell": 2}, "mean_difference": 0.0508, "mean_absolute_difference_as_percent_of_the_mean_size": 6.8, "mean_absolute_difference_in_changes_between_members_as_percent_of_their_mean_size": 11.2}, "rev-vdW-DF2 against r²SCAN+rVV10": {"on_each_member's_sign": {"agree": 12, "disagree": 0, "too_close_to_tell": 1}, "on_each_pair's_order": {"agree": 77, "disagree": 0, "too_close_to_tell": 1}, "mean_difference": -0.0754, "mean_absolute_difference_as_percent_of_the_mean_size": 7.9, "mean_absolute_difference_in_changes_between_members_as_percent_of_their_mean_size": 8.4}, "ωB97M-V against r²SCAN+rVV10": {"on_each_member's_sign": {"agree": 10, "disagree": 0, "too_close_to_tell": 1}, "on_each_pair's_order": {"agree": 52, "disagree": 1, "too_close_to_tell": 2}, "mean_difference": 0.179, "mean_absolute_difference_as_percent_of_the_mean_size": 21.8, "mean_absolute_difference_in_changes_between_members_as_percent_of_their_mean_size": 29.4}, "RPBE against r²SCAN+rVV10": {"on_each_member's_sign": {"agree": 11, "disagree": 0, "too_close_to_tell": 2}, "on_each_pair's_order": {"agree": 75, "disagree": 3}, "mean_difference": -0.0685, "mean_absolute_difference_as_percent_of_the_mean_size": 12.7, "mean_absolute_difference_in_changes_between_members_as_percent_of_their_mean_size": 20.2}}}, {"quantity": "the saddle's energy from the gas, in eV", "methods_and_checks": ["Plane-wave PAW DFT on slabs in the DFT code, with no zero-point terms. A learned potential proposed the structures, r²SCAN+rVV10 converged them, and any other method is a single point on those. This sort of step missed our check against measurements. Against 3 measured activation energies of hydrides' and HCl's sticking on Si(001) and Ge(001), with zero-point terms added and the lowest of our mechanisms for each, r²SCAN+rVV10 was off by 0.33 eV on average (98% of their mean size), and too low in each. On the same structures the error was 0.26 eV (77%) in HSE06-D3(BJ), 0.21 eV (62%) in rev-vdW-DF2, 0.19 eV (57%) in RPBE. An apparent activation energy of sticking is only a rough measure of the saddle's energy from the gas. RPBE has no dispersion term, so can put a state that dispersion binds, as it does a large adsorbed molecule, far too high. The methods' agreement is therefore also counted without it."], "members": [{"member": "Al(CH₃)₃(g) → Al(CH₃)₂* + CH₃*", "note": "In its lowest product a fragment is also bonded to a further atom of the surface, and other members may have missed such a form.", "r²SCAN+rVV10": -1.04, "HSE06-D3(BJ)": -1.24, "rev-vdW-DF2": -0.85, "RPBE": -0.16, "ωB97M-V": -1.15}, {"member": "AsH₂C(CH₃)₃(g) → AsHC(CH₃)₃* + H*", "note": "In its lowest product a fragment is also bonded to a further atom of the surface, and other members may have missed such a form. Its reaction energy is for the product in which AsHC(CH₃)₃ goes to the Sb atom and H to the Al atom, and its other values are for a path on which AsHC(CH₃)₃ goes to the Al atom and H to the Sb atom.", "r²SCAN+rVV10": 0.11, "HSE06-D3(BJ)": -0.08, "rev-vdW-DF2": 0.21, "RPBE": 0.91, "ωB97M-V": 0.37}, {"member": "AsH₃(g) → AsH₂* + H*", "note": "Its own record lists a doubt. Its reaction energy is for the product in which AsH₂ goes to the Sb atom and H to the Al atom, and its other values are for a path on which AsH₂ goes to the Al atom and H to the Sb atom.", "r²SCAN+rVV10": 0.19, "HSE06-D3(BJ)": 0.09, "rev-vdW-DF2": 0.22, "RPBE": 0.65, "ωB97M-V": 0.52}, {"member": "CBr₄(g) → CBr₃* + Br*", "r²SCAN+rVV10": -0.5, "HSE06-D3(BJ)": -0.62, "rev-vdW-DF2": -0.48, "RPBE": 0.36}, {"member": "CCl₄(g) → CCl₃* + Cl*", "note": "No path was found."}, {"member": "Ga(CH₃)₃(g) → Ga(CH₃)₂* + CH₃*", "note": "A path with no barrier was found."}, {"member": "Ga(C₂H₅)₃(g) → Ga(C₂H₅)₂* + C₂H₅*", "note": "In its lowest product a fragment is also bonded to a further atom of the surface, and other members may have missed such a form.", "r²SCAN+rVV10": -1.24, "HSE06-D3(BJ)": -1.45, "rev-vdW-DF2": -1.01, "RPBE": 0.2, "ωB97M-V": -1.32}, {"member": "GaCl₃(g) → GaCl₂* + Cl*", "note": "Its own record lists a doubt. In its lowest product a fragment is also bonded to a further atom of the surface, and other members may have missed such a form. Its saddle is very loose, or another motion's.", "r²SCAN+rVV10": -1.95, "HSE06-D3(BJ)": -2.21, "rev-vdW-DF2": -1.86, "RPBE": -1.07, "ωB97M-V": -2.03}, {"member": "H₂O(g) → OH* + H*", "r²SCAN+rVV10": -0.13, "HSE06-D3(BJ)": 0.05, "rev-vdW-DF2": -0.05, "RPBE": 0.31, "ωB97M-V": 0.1}, {"member": "H₂S(g) → SH* + H*", "r²SCAN+rVV10": -0.13, "HSE06-D3(BJ)": -0.14, "rev-vdW-DF2": -0.09, "RPBE": 0.32, "ωB97M-V": 0.19}, {"member": "In(CH₃)₃(g) → In(CH₃)₂* + CH₃*", "note": "A path with no barrier was found."}, {"member": "PH₂C(CH₃)₃(g) → PHC(CH₃)₃* + H*", "note": "In its lowest product a fragment is also bonded to a further atom of the surface, and other members may have missed such a form. Its reaction energy is for the product in which PHC(CH₃)₃ goes to the Sb atom and H to the Al atom, and its other values are for a path on which PHC(CH₃)₃ goes to the Al atom and H to the Sb atom.", "r²SCAN+rVV10": 0.18, "HSE06-D3(BJ)": 0.02, "rev-vdW-DF2": 0.28, "RPBE": 0.98, "ωB97M-V": 0.42}, {"member": "PH₃(g) → PH₂* + H*", "r²SCAN+rVV10": 0.36, "HSE06-D3(BJ)": 0.3, "rev-vdW-DF2": 0.38, "RPBE": 0.8, "ωB97M-V": 0.7}, {"member": "Sb(CH₃)₃(g) → Sb(CH₃)₂* + CH₃*", "note": "Its own record lists a doubt.", "r²SCAN+rVV10": 0.51, "HSE06-D3(BJ)": 0.33, "rev-vdW-DF2": 0.55, "RPBE": 1.28}, {"member": "SiH₄(g) → SiH₃* + H*", "r²SCAN+rVV10": 0.67, "HSE06-D3(BJ)": 0.57, "rev-vdW-DF2": 0.71, "RPBE": 1.07, "ωB97M-V": 0.84}, {"member": "Si₂H₆(g) → SiH₃* + SiH₃*", "r²SCAN+rVV10": 0.76, "HSE06-D3(BJ)": 0.52, "rev-vdW-DF2": 0.78, "RPBE": 1.34, "ωB97M-V": 0.9}, {"member": "Zn(CH₃)₂(g) → ZnCH₃* + CH₃*", "note": "A path with no barrier was found."}, {"member": "Zn(C₂H₅)₂(g) → ZnC₂H₅* + C₂H₅*", "note": "A path with no barrier was found."}], "agreement": {"margin": 0.03, "all methods but RPBE": {"on_each_member's_sign": {"agree": 9, "disagree": 3, "too_close_to_tell": 1}, "on_each_pair's_order": {"agree": 71, "disagree": 4, "too_close_to_tell": 3}}, "all methods": {"on_each_member's_sign": {"agree": 7, "disagree": 5, "too_close_to_tell": 1}, "on_each_pair's_order": {"agree": 65, "disagree": 11, "too_close_to_tell": 2}}, "HSE06-D3(BJ) against r²SCAN+rVV10": {"on_each_member's_sign": {"agree": 10, "disagree": 2, "too_close_to_tell": 1}, "on_each_pair's_order": {"agree": 72, "disagree": 2, "too_close_to_tell": 4}, "mean_difference": -0.127, "mean_absolute_difference_as_percent_of_the_mean_size": 25.9, "mean_absolute_difference_in_changes_between_members_as_percent_of_their_mean_size": 13.9}, "rev-vdW-DF2 against r²SCAN+rVV10": {"on_each_member's_sign": {"agree": 13, "disagree": 0}, "on_each_pair's_order": {"agree": 75, "disagree": 0, "too_close_to_tell": 3}, "mean_difference": 0.0769, "mean_absolute_difference_as_percent_of_the_mean_size": 12.9, "mean_absolute_difference_in_changes_between_members_as_percent_of_their_mean_size": 7.8}, "ωB97M-V against r²SCAN+rVV10": {"on_each_member's_sign": {"agree": 9, "disagree": 2}, "on_each_pair's_order": {"agree": 53, "disagree": 0, "too_close_to_tell": 2}, "mean_difference": 0.16, "mean_absolute_difference_as_percent_of_the_mean_size": 34.0, "mean_absolute_difference_in_changes_between_members_as_percent_of_their_mean_size": 20.5}, "RPBE against r²SCAN+rVV10": {"on_each_member's_sign": {"agree": 9, "disagree": 4}, "on_each_pair's_order": {"agree": 69, "disagree": 7, "too_close_to_tell": 2}, "mean_difference": 0.708, "mean_absolute_difference_as_percent_of_the_mean_size": 118.4, "mean_absolute_difference_in_changes_between_members_as_percent_of_their_mean_size": 34.7}}}, {"quantity": "the adsorption energy, in eV", "methods_and_checks": ["Plane-wave PAW DFT on slabs in the DFT code, with no zero-point terms. A learned potential proposed the structures, r²SCAN+rVV10 converged them, and any other method is a single point on those. This sort of step missed our check against measurements. Against 3 measured activation energies of hydrides' and HCl's sticking on Si(001) and Ge(001), with zero-point terms added and the lowest of our mechanisms for each, r²SCAN+rVV10 was off by 0.33 eV on average (98% of their mean size), and too low in each. On the same structures the error was 0.26 eV (77%) in HSE06-D3(BJ), 0.21 eV (62%) in rev-vdW-DF2, 0.19 eV (57%) in RPBE. An apparent activation energy of sticking is only a rough measure of the saddle's energy from the gas. RPBE has no dispersion term, so can put a state that dispersion binds, as it does a large adsorbed molecule, far too high. The methods' agreement is therefore also counted without it."], "members": [{"member": "Al(CH₃)₃(g) → Al(CH₃)₂* + CH₃*", "note": "In its lowest product a fragment is also bonded to a further atom of the surface, and other members may have missed such a form.", "r²SCAN+rVV10": -1.21, "HSE06-D3(BJ)": -1.39, "rev-vdW-DF2": -0.97, "RPBE": -0.16, "ωB97M-V": -1.24}, {"member": "AsH₂C(CH₃)₃(g) → AsHC(CH₃)₃* + H*", "note": "In its lowest product a fragment is also bonded to a further atom of the surface, and other members may have missed such a form. Its reaction energy is for the product in which AsHC(CH₃)₃ goes to the Sb atom and H to the Al atom, and its other values are for a path on which AsHC(CH₃)₃ goes to the Al atom and H to the Sb atom.", "r²SCAN+rVV10": -1.15, "HSE06-D3(BJ)": -1.42, "rev-vdW-DF2": -0.97, "RPBE": -0.28, "ωB97M-V": -1.21}, {"member": "AsH₃(g) → AsH₂* + H*", "note": "Its own record lists a doubt. Its reaction energy is for the product in which AsH₂ goes to the Sb atom and H to the Al atom, and its other values are for a path on which AsH₂ goes to the Al atom and H to the Sb atom.", "r²SCAN+rVV10": -0.79, "HSE06-D3(BJ)": -1.0, "rev-vdW-DF2": -0.64, "RPBE": -0.22, "ωB97M-V": -0.82}, {"member": "CBr₄(g) → CBr₃* + Br*", "r²SCAN+rVV10": -0.74, "HSE06-D3(BJ)": -0.86, "rev-vdW-DF2": -0.7, "RPBE": 0.06}, {"member": "CCl₄(g) → CCl₃* + Cl*", "r²SCAN+rVV10": -0.49, "HSE06-D3(BJ)": -0.59, "rev-vdW-DF2": -0.43, "RPBE": 0.29, "ωB97M-V": -0.49}, {"member": "Ga(C₂H₅)₃(g) → Ga(C₂H₅)₂* + C₂H₅*", "note": "In its lowest product a fragment is also bonded to a further atom of the surface, and other members may have missed such a form.", "r²SCAN+rVV10": -1.27, "HSE06-D3(BJ)": -1.46, "rev-vdW-DF2": -1.01, "RPBE": 0.24, "ωB97M-V": -1.32}, {"member": "GaCl₃(g) → GaCl₂* + Cl*", "note": "Its own record lists a doubt. In its lowest product a fragment is also bonded to a further atom of the surface, and other members may have missed such a form.", "r²SCAN+rVV10": -2.52, "HSE06-D3(BJ)": -2.75, "rev-vdW-DF2": -2.34, "RPBE": -1.38, "ωB97M-V": -2.55}, {"member": "H₂O(g) → OH* + H*", "r²SCAN+rVV10": -1.25, "HSE06-D3(BJ)": -1.19, "rev-vdW-DF2": -1.07, "RPBE": -0.7, "ωB97M-V": -1.23}, {"member": "H₂S(g) → SH* + H*", "r²SCAN+rVV10": -0.99, "HSE06-D3(BJ)": -1.1, "rev-vdW-DF2": -0.89, "RPBE": -0.45, "ωB97M-V": -0.93}, {"member": "PH₂C(CH₃)₃(g) → PHC(CH₃)₃* + H*", "note": "In its lowest product a fragment is also bonded to a further atom of the surface, and other members may have missed such a form. Its reaction energy is for the product in which PHC(CH₃)₃ goes to the Sb atom and H to the Al atom, and its other values are for a path on which PHC(CH₃)₃ goes to the Al atom and H to the Sb atom.", "r²SCAN+rVV10": -1.38, "HSE06-D3(BJ)": -1.61, "rev-vdW-DF2": -1.2, "RPBE": -0.5, "ωB97M-V": -1.39}, {"member": "PH₃(g) → PH₂* + H*", "r²SCAN+rVV10": -0.99, "HSE06-D3(BJ)": -1.15, "rev-vdW-DF2": -0.85, "RPBE": -0.43, "ωB97M-V": -0.96}, {"member": "Sb(CH₃)₃(g) → Sb(CH₃)₂* + CH₃*", "note": "Its own record lists a doubt.", "r²SCAN+rVV10": -1.21, "HSE06-D3(BJ)": -1.5, "rev-vdW-DF2": -1.01, "RPBE": -0.32}, {"member": "SiH₄(g) → SiH₃* + H*", "r²SCAN+rVV10": -0.39, "HSE06-D3(BJ)": -0.52, "rev-vdW-DF2": -0.34, "RPBE": 0.04, "ωB97M-V": -0.44}, {"member": "Si₂H₆(g) → SiH₃* + SiH₃*", "r²SCAN+rVV10": -0.67, "HSE06-D3(BJ)": -0.92, "rev-vdW-DF2": -0.6, "RPBE": 0.13, "ωB97M-V": -0.76}, {"member": "Zn(CH₃)₂(g) → ZnCH₃* + CH₃*", "r²SCAN+rVV10": -1.11, "HSE06-D3(BJ)": -1.25, "rev-vdW-DF2": -0.69, "RPBE": 0.16, "ωB97M-V": -1.04}, {"member": "Zn(C₂H₅)₂(g) → ZnC₂H₅* + C₂H₅*", "r²SCAN+rVV10": -1.31, "HSE06-D3(BJ)": -1.47, "rev-vdW-DF2": -0.98, "RPBE": 0.07, "ωB97M-V": -1.29}], "agreement": {"margin": 0.03, "all methods but RPBE": {"on_each_member's_sign": {"agree": 16, "disagree": 0}, "on_each_pair's_order": {"agree": 101, "disagree": 12, "too_close_to_tell": 7}}, "all methods": {"on_each_member's_sign": {"agree": 9, "disagree": 7}, "on_each_pair's_order": {"agree": 73, "disagree": 41, "too_close_to_tell": 6}}, "HSE06-D3(BJ) against r²SCAN+rVV10": {"on_each_member's_sign": {"agree": 16, "disagree": 0}, "on_each_pair's_order": {"agree": 108, "disagree": 6, "too_close_to_tell": 6}, "mean_difference": -0.169, "mean_absolute_difference_as_percent_of_the_mean_size": 16.2, "mean_absolute_difference_in_changes_between_members_as_percent_of_their_mean_size": 18.5}, "rev-vdW-DF2 against r²SCAN+rVV10": {"on_each_member's_sign": {"agree": 16, "disagree": 0}, "on_each_pair's_order": {"agree": 106, "disagree": 4, "too_close_to_tell": 10}, "mean_difference": 0.174, "mean_absolute_difference_as_percent_of_the_mean_size": 15.9, "mean_absolute_difference_in_changes_between_members_as_percent_of_their_mean_size": 23.3}, "ωB97M-V against r²SCAN+rVV10": {"on_each_member's_sign": {"agree": 14, "disagree": 0}, "on_each_pair's_order": {"agree": 85, "disagree": 0, "too_close_to_tell": 6}, "mean_difference": -0.0107, "mean_absolute_difference_as_percent_of_the_mean_size": 3.5, "mean_absolute_difference_in_changes_between_members_as_percent_of_their_mean_size": 10.2}, "RPBE against r²SCAN+rVV10": {"on_each_member's_sign": {"agree": 9, "disagree": 7}, "on_each_pair's_order": {"agree": 80, "disagree": 33, "too_close_to_tell": 7}, "mean_difference": 0.876, "mean_absolute_difference_as_percent_of_the_mean_size": 80.3, "mean_absolute_difference_in_changes_between_members_as_percent_of_their_mean_size": 73.7}}}, {"quantity": "the reaction energy, in eV", "methods_and_checks": ["Plane-wave PAW DFT on slabs in the DFT code, with no zero-point terms. A learned potential proposed the structures, r²SCAN+rVV10 converged them, and any other method is a single point on those. This sort of step missed our check against measurements. Against 3 measured activation energies of hydrides' and HCl's sticking on Si(001) and Ge(001), with zero-point terms added and the lowest of our mechanisms for each, r²SCAN+rVV10 was off by 0.33 eV on average (98% of their mean size), and too low in each. On the same structures the error was 0.26 eV (77%) in HSE06-D3(BJ), 0.21 eV (62%) in rev-vdW-DF2, 0.19 eV (57%) in RPBE. An apparent activation energy of sticking is only a rough measure of the saddle's energy from the gas. RPBE has no dispersion term, so can put a state that dispersion binds, as it does a large adsorbed molecule, far too high. The methods' agreement is therefore also counted without it."], "members": [{"member": "Al(CH₃)₃(g) → Al(CH₃)₂* + CH₃*", "note": "In its lowest product a fragment is also bonded to a further atom of the surface, and other members may have missed such a form.", "r²SCAN+rVV10": -1.57, "HSE06-D3(BJ)": -1.82, "rev-vdW-DF2": -1.31, "RPBE": -0.53, "ωB97M-V": -1.6}, {"member": "AsH₂C(CH₃)₃(g) → AsHC(CH₃)₃* + H*", "note": "In its lowest product a fragment is also bonded to a further atom of the surface, and other members may have missed such a form. Its reaction energy is for the product in which AsHC(CH₃)₃ goes to the Sb atom and H to the Al atom, and its other values are for a path on which AsHC(CH₃)₃ goes to the Al atom and H to the Sb atom.", "r²SCAN+rVV10": -1.03, "HSE06-D3(BJ)": -1.28, "rev-vdW-DF2": -0.96, "RPBE": -0.16, "ωB97M-V": -1.02}, {"member": "AsH₃(g) → AsH₂* + H*", "note": "Its own record lists a doubt. Its reaction energy is for the product in which AsH₂ goes to the Sb atom and H to the Al atom, and its other values are for a path on which AsH₂ goes to the Al atom and H to the Sb atom.", "r²SCAN+rVV10": -0.77, "HSE06-D3(BJ)": -0.95, "rev-vdW-DF2": -0.71, "RPBE": -0.24, "ωB97M-V": -0.81}, {"member": "CBr₄(g) → CBr₃* + Br*", "r²SCAN+rVV10": -2.74, "HSE06-D3(BJ)": -2.96, "rev-vdW-DF2": -2.54, "RPBE": -1.47}, {"member": "CCl₄(g) → CCl₃* + Cl*", "r²SCAN+rVV10": -2.57, "HSE06-D3(BJ)": -2.76, "rev-vdW-DF2": -2.38, "RPBE": -1.47, "ωB97M-V": -2.7}, {"member": "Ga(CH₃)₃(g) → Ga(CH₃)₂* + CH₃*", "note": "Its own record lists a doubt.", "r²SCAN+rVV10": -1.52, "HSE06-D3(BJ)": -1.79, "rev-vdW-DF2": -1.36, "RPBE": -0.43, "ωB97M-V": -1.66}, {"member": "Ga(C₂H₅)₃(g) → Ga(C₂H₅)₂* + C₂H₅*", "note": "In its lowest product a fragment is also bonded to a further atom of the surface, and other members may have missed such a form.", "r²SCAN+rVV10": -1.89, "HSE06-D3(BJ)": -2.17, "rev-vdW-DF2": -1.68, "RPBE": -0.53, "ωB97M-V": -1.94}, {"member": "GaCl₃(g) → GaCl₂* + Cl*", "note": "Its own record lists a doubt. In its lowest product a fragment is also bonded to a further atom of the surface, and other members may have missed such a form.", "r²SCAN+rVV10": -2.39, "HSE06-D3(BJ)": -2.67, "rev-vdW-DF2": -2.3, "RPBE": -1.23}, {"member": "H₂O(g) → OH* + H*", "r²SCAN+rVV10": -1.26, "HSE06-D3(BJ)": -1.16, "rev-vdW-DF2": -1.11, "RPBE": -0.76, "ωB97M-V": -1.27}, {"member": "H₂S(g) → SH* + H*", "r²SCAN+rVV10": -1.14, "HSE06-D3(BJ)": -1.24, "rev-vdW-DF2": -1.01, "RPBE": -0.61, "ωB97M-V": -1.17}, {"member": "In(CH₃)₃(g) → In(CH₃)₂* + CH₃*", "note": "Its own record lists a doubt. In its lowest product a fragment is also bonded to a further atom of the surface, and other members may have missed such a form.", "r²SCAN+rVV10": -2.13, "HSE06-D3(BJ)": -2.35, "rev-vdW-DF2": -1.81, "RPBE": -0.9, "ωB97M-V": -2.11}, {"member": "PH₂C(CH₃)₃(g) → PHC(CH₃)₃* + H*", "note": "In its lowest product a fragment is also bonded to a further atom of the surface, and other members may have missed such a form. Its reaction energy is for the product in which PHC(CH₃)₃ goes to the Sb atom and H to the Al atom, and its other values are for a path on which PHC(CH₃)₃ goes to the Al atom and H to the Sb atom.", "r²SCAN+rVV10": -0.84, "HSE06-D3(BJ)": -1.05, "rev-vdW-DF2": -0.78, "RPBE": 0.06, "ωB97M-V": -0.79}, {"member": "PH₃(g) → PH₂* + H*", "r²SCAN+rVV10": -0.55, "HSE06-D3(BJ)": -0.71, "rev-vdW-DF2": -0.45, "RPBE": -0.06, "ωB97M-V": -0.57}, {"member": "Sb(CH₃)₃(g) → Sb(CH₃)₂* + CH₃*", "note": "Its own record lists a doubt.", "r²SCAN+rVV10": -1.67, "HSE06-D3(BJ)": -2.03, "rev-vdW-DF2": -1.49, "RPBE": -0.66}, {"member": "SiH₄(g) → SiH₃* + H*", "r²SCAN+rVV10": -0.6, "HSE06-D3(BJ)": -0.78, "rev-vdW-DF2": -0.51, "RPBE": -0.06, "ωB97M-V": -0.68}, {"member": "Si₂H₆(g) → SiH₃* + SiH₃*", "r²SCAN+rVV10": -0.85, "HSE06-D3(BJ)": -1.17, "rev-vdW-DF2": -0.78, "RPBE": -0.12, "ωB97M-V": -0.96}, {"member": "Zn(CH₃)₂(g) → ZnCH₃* + CH₃*", "r²SCAN+rVV10": -1.5, "HSE06-D3(BJ)": -1.73, "rev-vdW-DF2": -1.29, "RPBE": -0.6, "ωB97M-V": -1.62}, {"member": "Zn(C₂H₅)₂(g) → ZnC₂H₅* + C₂H₅*", "r²SCAN+rVV10": -1.68, "HSE06-D3(BJ)": -1.95, "rev-vdW-DF2": -1.47, "RPBE": -0.62, "ωB97M-V": -1.82}], "agreement": {"margin": 0.03, "all methods but RPBE": {"on_each_member's_sign": {"agree": 18, "disagree": 0}, "on_each_pair's_order": {"agree": 143, "disagree": 4, "too_close_to_tell": 6}}, "all methods": {"on_each_member's_sign": {"agree": 17, "disagree": 1}, "on_each_pair's_order": {"agree": 121, "disagree": 23, "too_close_to_tell": 9}}, "HSE06-D3(BJ) against r²SCAN+rVV10": {"on_each_member's_sign": {"agree": 18, "disagree": 0}, "on_each_pair's_order": {"agree": 145, "disagree": 3, "too_close_to_tell": 5}, "mean_difference": -0.215, "mean_absolute_difference_as_percent_of_the_mean_size": 15.2, "mean_absolute_difference_in_changes_between_members_as_percent_of_their_mean_size": 12.9}, "rev-vdW-DF2 against r²SCAN+rVV10": {"on_each_member's_sign": {"agree": 18, "disagree": 0}, "on_each_pair's_order": {"agree": 148, "disagree": 1, "too_close_to_tell": 4}, "mean_difference": 0.153, "mean_absolute_difference_as_percent_of_the_mean_size": 10.3, "mean_absolute_difference_in_changes_between_members_as_percent_of_their_mean_size": 11.1}, "ωB97M-V against r²SCAN+rVV10": {"on_each_member's_sign": {"agree": 15, "disagree": 0}, "on_each_pair's_order": {"agree": 100, "disagree": 1, "too_close_to_tell": 4}, "mean_difference": -0.0547, "mean_absolute_difference_as_percent_of_the_mean_size": 4.9, "mean_absolute_difference_in_changes_between_members_as_percent_of_their_mean_size": 10.7}, "RPBE against r²SCAN+rVV10": {"on_each_member's_sign": {"agree": 17, "disagree": 1}, "on_each_pair's_order": {"agree": 126, "disagree": 18, "too_close_to_tell": 9}, "mean_difference": 0.906, "mean_absolute_difference_as_percent_of_the_mean_size": 61.1, "mean_absolute_difference_in_changes_between_members_as_percent_of_their_mean_size": 43.0}}}]}